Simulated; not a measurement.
{"subject": "a clean grain boundary", "material": "Cu (fcc)", "boundary": "Σ55 (9-52)[11-2] symmetric tilt boundary", "method": "Plane-wave PAW DFT in our DFT code, at 0 K, without vibrations or spin–orbit coupling. The cell is a periodic bicrystal of 148 atoms, with two equivalent boundaries about 13 Å apart. r²SCAN relaxed its atoms (to 0.01 eV/Å, from a shaken start in place of the program's test for saddles) and its third vector, with the other two held at r²SCAN's bulk lattice. The boundary's energy is the bicrystal's excess over the perfect crystal, on the same k-points in the plane. The work of separation is the energy to part one boundary into two faces in the same repeat, so it has no plastic work and no larger reconstruction. The faces are as the cut leaves them, and may keep part of the boundary. r²SCAN relaxed the faces on a coarser mesh, and their energy is on the bicrystal's. The values in PBEsol and RPBE are single points on r²SCAN's structures, scaled evenly to each method's own bulk volume. The bicrystal's mesh has 52 k-points, a Gaussian smearing of 0.15 eV is extrapolated to none, and the smooth cutoff's middle is 450 eV in r²SCAN, 450 eV in PBEsol and 450 eV in RPBE. The search for lower electronic states was on for these energies.", "search": "Potentials only proposed the structures. 3,041 trials, many with annealing, varied the grains' slide and the boundary's number of atoms, in one coincidence cell alone. Most ran on the learned potential NEP89, and the learned potential PET-MAD ranked the best. The first two searches, which were independent, ended on the same energy. r²SCAN relaxed 4 candidates, and this is the lowest that ended soundly, or the simplest within 0.003 J/m² plus 0.7% of it. The cut is the weakest that the potential found among 126 flat and wavy ones, with the two weakest compared in r²SCAN.", "lab_check": "This sort missed its lab check, of clean boundaries in metals. The median of three of our higher-energy boundaries stood for a polycrystal. The energies were measured hot, and ours are at 0 K. Works of separation are unchecked.", "our_tests": "These are of samples from all our crystals. Of 62 boundaries searched again, about three times as long and from other seeds, 4 fell by 3 to 5% in energy and no other by over 1%. In 30, grains 1.7 times as thick changed the energy by 1.3% on average (at most 6.5%), and the excess volume by 0.03 Å (10% of its mean). Relaxing 13 again, with no symmetry and the program's own tolerances and test for saddles, left 12 within 0.5%, while one grain of the other transformed. On six, VASP's r²SCAN was within 3% of our DFT code's in the work of separation, and in the energy within 4%, or 0.003 J/m² for a twin of 0.02.", "doubts": ["Some of these results are doubtful; see the notes after them."], "geometry": {"relation": "The upper grain is the lower one turned by 180° about the boundary's normal.", "disorientation_deg": 38.6, "lower_grain's_directions": {"x": "[11-2]", "y": "[4 10 7]"}, "r²SCAN_lattice_constants_A": [3.576, 3.576, 3.576], "in_series": ["symmetric tilt about [11-2], at 38.6° (the tilt angle, which is 0° on (1-10))"]}, "boundary_energy_J_m2": {"r²SCAN": 0.872, "PBEsol": 0.908, "RPBE": 0.704}, "work_of_separation_J_m2": {"r²SCAN": 2.95, "PBEsol": 3.11, "RPBE": 2.07}, "agreement": "The methods agree on the sign of the boundary's energy, and span 23% of r²SCAN's value. The methods agree on the sign of the work of separation, and span 35% of r²SCAN's value.", "r²SCAN_form": {"about": "A bond joins atoms within 3.05 Å. An atom is disturbed if its nearest shells, of twelve or more atoms, lie, as a root mean square, over a tenth of the shortest bond from their places in either grain. A hole's radius is the distance from its middle to the nearest nucleus. Counts are for one boundary.", "excess_volume_A3_per_A2": 0.29, "repeat_in_coincidence_cells": 1, "repeat's_area_A2": 67.0, "the_boundary's_plane_is": "a mirror", "disturbed_atoms_per_nm2": 31.3, "net_bonds_missing_per_nm2": 8.9, "bonds_cut_in_separation_per_nm2": 61.2, "shortest_distances_A": {"bicrystal": {"Cu–Cu": 2.31}, "bulk": {"Cu–Cu": 2.53}}, "roomiest_hole's_radius_A": {"bicrystal": 1.95, "bulk": 1.79}}, "r²SCAN_sites": {"about": "The 12 most disturbed of the boundary's unlike sites, and then the bulk's.", "columns": ["element", "height_over_the_boundary_A", "in_each_repeat", "bonds", "shortest_bond_A", "mean_bond_A", "voronoi_volume_A3", "bader_charge_e"], "rows": [["Cu", 0.0, 1, 10, 2.38, 2.46, 11.5, -0.07], ["Cu", 0.0, 1, 10, 2.4, 2.47, 11.7, -0.07], ["Cu", 0.0, 1, 10, 2.37, 2.45, 11.2, -0.06], ["Cu", 0.0, 1, 14, 2.52, 2.75, 13.8, 0.08], ["Cu", 0.0, 1, 12, 2.43, 2.59, 12.3, 0.0], ["Cu", 0.0, 1, 14, 2.48, 2.72, 13.4, 0.08], ["Cu", 0.0, 1, 14, 2.46, 2.72, 13.3, 0.08], ["Cu", 1.17, 2, 11, 2.33, 2.5, 11.4, -0.04], ["Cu", 1.17, 2, 11, 2.34, 2.51, 11.5, -0.04], ["Cu", 1.23, 2, 11, 2.45, 2.54, 12.1, -0.01], ["Cu", 1.16, 2, 11, 2.31, 2.49, 11.2, -0.03], ["Cu", 1.57, 2, 11, 2.44, 2.58, 12.7, 0.03], ["Cu", "bulk", null, 12, 2.53, 2.53, 11.4, 0.0]]}, "r²SCAN_other_forms": [{"repeat_in_coincidence_cells": 1, "boundary_energy_J_m2": 0.9, "excess_volume_A3_per_A2": 0.28}, {"repeat_in_coincidence_cells": 1, "boundary_energy_J_m2": 0.924, "excess_volume_A3_per_A2": 0.2}], "r²SCAN_structure": {"about": "The relaxed bicrystal, in Cartesian Å. One boundary lies at z = 12.90, and the other at about 0.", "cell": [[4.379, 0.0, 0.0], [1.46, 15.31, 0.0], [0.0, 0.0, 25.804]], "atoms": ["Cu 0.87 6.28 0.00", "Cu 4.50 1.91 0.00", "Cu 5.18 12.89 0.00", "Cu 4.38 8.64 0.00", "Cu 3.65 4.24 0.00", "Cu 4.36 15.21 0.00", "Cu 3.56 10.93 0.00", "Cu 1.37 10.62 1.16", "Cu 2.17 14.95 1.17", "Cu 1.46 3.98 1.17", "Cu 2.18 8.29 1.23", "Cu 2.22 1.67 1.52", "Cu 2.88 12.65 1.53", "Cu 2.97 5.99 1.57", "Cu 3.56 10.18 2.25", "Cu 4.37 14.54 2.29", "Cu 3.67 3.57 2.30", "Cu 4.41 7.88 2.38", "Cu 5.04 12.23 2.78", "Cu 4.38 1.26 2.80", "Cu 0.77 5.59 2.85", "Cu 1.38 9.79 3.40", "Cu 2.18 14.15 3.47", "Cu 1.49 3.18 3.49", "Cu 2.24 7.49 3.60", "Cu 2.85 11.79 3.98", "Cu 2.19 0.83 4.02", "Cu 2.97 5.17 4.07", "Cu 3.58 9.40 4.56", "Cu 4.36 13.75 4.65", "Cu 3.68 2.79 4.68", "Cu 4.43 7.10 4.80", "Cu 5.04 11.38 5.20", "Cu 4.38 0.42 5.24", "Cu 0.78 4.75 5.29", "Cu 1.40 9.01 5.73", "Cu 2.16 13.34 5.84", "Cu 1.49 2.38 5.87", "Cu 2.25 6.70 5.99", "Cu 2.86 10.97 6.40", "Cu 2.19 0.00 6.45", "Cu 2.98 4.34 6.50", "Cu 3.59 8.61 6.91", "Cu 4.35 12.93 7.03", "Cu 3.68 1.97 7.06", "Cu 4.44 6.30 7.17", "Cu 5.06 10.56 7.61", "Cu 1.46 14.89 7.66", "Cu 0.79 3.93 7.71", "Cu 1.41 8.21 8.10", "Cu 2.16 12.52 8.22", "Cu 1.48 1.56 8.25", "Cu 2.26 5.91 8.35", "Cu 2.87 10.14 8.83", "Cu 3.65 14.48 8.88", "Cu 2.99 3.52 8.92", "Cu 3.60 7.82 9.30", "Cu 4.35 12.13 9.41", "Cu 3.66 1.16 9.43", "Cu 4.46 5.52 9.50", "Cu 5.07 9.72 10.05", "Cu 1.46 14.05 10.10", "Cu 0.80 3.08 10.12", "Cu 1.43 7.43 10.52", "Cu 2.16 11.74 10.60", "Cu 1.47 0.77 10.61", "Cu 2.28 5.13 10.65", "Cu 2.87 9.32 11.33", "Cu 2.96 2.66 11.37", "Cu 3.62 13.64 11.38", "Cu 3.66 7.02 11.68", "Cu 4.38 11.33 11.73", "Cu 3.67 0.36 11.74", "Cu 4.47 4.69 11.75", "Cu 4.97 9.03 12.90", "Cu 1.34 13.40 12.90", "Cu 0.66 2.42 12.90", "Cu 1.46 6.67 12.90", "Cu 2.19 11.07 12.90", "Cu 1.48 0.10 12.90", "Cu 2.28 4.38 12.90", "Cu 4.47 4.69 14.06", "Cu 3.67 0.36 14.07", "Cu 4.38 11.33 14.07", "Cu 3.66 7.02 14.13", "Cu 3.62 13.64 14.43", "Cu 2.96 2.66 14.43", "Cu 2.87 9.32 14.47", "Cu 2.28 5.13 15.15", "Cu 1.47 0.77 15.19", "Cu 2.16 11.74 15.20", "Cu 1.43 7.43 15.29", "Cu 0.80 3.08 15.68", "Cu 1.46 14.05 15.70", "Cu 5.07 9.72 15.76", "Cu 4.46 5.52 16.30", "Cu 3.66 1.16 16.37", "Cu 4.35 12.13 16.39", "Cu 3.60 7.82 16.50", "Cu 2.99 3.52 16.89", "Cu 3.65 14.48 16.92", "Cu 2.87 10.14 16.98", "Cu 2.26 5.91 17.46", "Cu 1.48 1.56 17.55", "Cu 2.16 12.52 17.58", "Cu 1.41 8.21 17.70", "Cu 0.79 3.93 18.10", "Cu 1.46 14.89 18.14", "Cu 5.06 10.56 18.20", "Cu 4.44 6.30 18.63", "Cu 3.68 1.97 18.74", "Cu 4.35 12.93 18.77", "Cu 3.59 8.61 18.89", "Cu 2.98 4.34 19.30", "Cu 2.19 0.00 19.35", "Cu 2.86 10.97 19.40", "Cu 2.25 6.70 19.81", "Cu 1.49 2.38 19.94", "Cu 2.16 13.34 19.96", "Cu 1.40 9.01 20.07", "Cu 0.78 4.75 20.51", "Cu 4.38 0.42 20.56", "Cu 5.04 11.38 20.61", "Cu 4.43 7.10 21.01", "Cu 3.68 2.79 21.13", "Cu 4.36 13.75 21.15", "Cu 3.58 9.40 21.25", "Cu 2.97 5.17 21.73", "Cu 2.19 0.83 21.79", "Cu 2.85 11.79 21.82", "Cu 2.24 7.49 22.20", "Cu 1.49 3.18 22.32", "Cu 2.18 14.15 22.33", "Cu 1.38 9.79 22.40", "Cu 0.77 5.59 22.95", "Cu 4.38 1.26 23.00", "Cu 5.04 12.23 23.02", "Cu 4.41 7.88 23.42", "Cu 3.67 3.57 23.50", "Cu 4.37 14.54 23.52", "Cu 3.56 10.18 23.56", "Cu 2.97 5.99 24.24", "Cu 2.88 12.65 24.27", "Cu 2.22 1.67 24.28", "Cu 2.18 8.29 24.58", "Cu 1.46 3.98 24.63", "Cu 2.17 14.95 24.64", "Cu 1.37 10.62 24.65"]}, "notes_on_the_results": {"doubts": ["The grains are distorted even in their middles (an atom's neighbours lie up to 0.14 Å from their places), so the two boundaries interact. ", "Its other forms may differ from it only in their grains' thickness."]}, "run_times": ["search for the boundary's low forms, on the learned potential NEP89 (in LAMMPS) and the learned potential PET-MAD, 2 runs: 1,540 to 1,565 s each on 16 vCPUs (AMD EPYC).", "r²SCAN relaxation of the bulk, in our DFT code (1 atoms): 13 s on 16 vCPUs (AMD EPYC).", "r²SCAN relaxation of one form of the boundary, with single points of it and of the perfect crystal, in our DFT code, 4 runs (140 to 148 atoms): 291 to 438 s each on 32 vCPUs (AMD EPYC, Intel Xeon).", "r²SCAN single points of the bicrystal and the perfect crystal, in our DFT code, 3 runs (140 to 148 atoms): 866 to 1,161 s each on 32 vCPUs (AMD EPYC).", "search for the weakest cut, on the learned potential PET-MAD (148 atoms): 215 s on 16 vCPUs (AMD EPYC).", "r²SCAN relaxation and single point of the cleaved cell, in our DFT code, 2 runs (148 atoms): 1,643 to 2,130 s each on 32 vCPUs (AMD EPYC).", "PBEsol relaxation of the bulk, in our DFT code (1 atoms): 12 s on 16 vCPUs (AMD EPYC).", "PBEsol single points of the bicrystal and the perfect crystal, in our DFT code (148 atoms): 340 s on 32 vCPUs (AMD EPYC).", "PBEsol single point of the cleaved cell, in our DFT code (148 atoms): 843 s on 32 vCPUs (Intel Xeon).", "RPBE relaxation of the bulk, in our DFT code (1 atoms): 13 s on 16 vCPUs (AMD EPYC).", "RPBE single points of the bicrystal and the perfect crystal, in our DFT code (148 atoms): 547 s on 32 vCPUs (Intel Xeon).", "RPBE single point of the cleaved cell, in our DFT code (148 atoms): 592 s on 32 vCPUs (Intel Xeon)."]}